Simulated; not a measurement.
{"formula": "KHF2", "space_group": "I4/mcm", "property": "the electronic and static permittivities, Born charges and optical vibrations at Γ", "method": {"name": "the dielectric response, starting from the crystal as relaxed in r²SCAN", "program": "our DFT code", "run_in": "r²SCAN", "as_run": ["Our DFT code calculated the response to a field and the vibrations at Γ by perturbation theory in r²SCAN, for the relaxed crystal."], "by_quantity": ["birefringence: r²SCAN, of the electrons alone, at long wavelengths; in size", "refractive index: r²SCAN, of the electrons alone, at long wavelengths"], "in_general": "Perturbation theory gives the electronic permittivity and, except in most magnets, the Born charges. Where it can't take the ground state's functional, another stands in. Harmonic vibrations give the ions' part. Against measurements, r²SCAN's electronic permittivity was typically 5% off (HSE06's 2%), at worst 31% high or 66% low, and the top frequency 3%. Across 120 crystals, r²SCAN's static permittivity was typically 4% off below 20, and 21% above. Our DFT code gives the electrons' response and force constants. A repeat uses VASP. Our own scripts take slopes where runs give only forces or Berry phases, impose symmetry and sum rules, find the modes, and apply Gonze and Lee's formulas."}, "notes": ["Our DFT code calculated the response to a field and the vibrations at Γ by perturbation theory in r²SCAN, for the relaxed crystal."], "values": {"electronic_permittivity": 1.88, "static_permittivity": 6.1, "refractive_index": 1.37, "birefringence": 0.022, "lowest_optical_vibration_at_Γ_in_cm⁻¹": 100, "highest_vibration_at_Γ_without_the_longitudinal_shift_in_cm⁻¹": 1365, "highest_vibration_at_Γ_with_the_longitudinal_shift_in_cm⁻¹": 1697}, "structure": {"cell": {"a": 5.613, "c": 6.732}, "sites": [["K", "4a", 0, 0, 0.25], ["H", "4d", 0, 0.5, 0], ["F", "8h", 0.1434, 0.6434, 0]], "relaxed_in": "r²SCAN", "starting_structure": "a measured one from the Crystallography Open Database"}, "notes_on_the_results": {"notes": ["Electronic permittivity ε∞, with the ions held: 1.90 in the plane of a and b and 1.84 along c, with a mean of 1.88. Well below the gap and above the vibrations, the mean gives a refractive index of 1.370, and the birefringence is 0.022, with the lower index for a field along c.", "Born charges in e, as means over directions: K +1.16, H +0.92 (principal values +0.33, +0.39 and +2.05), F −1.04 (principal values −1.52, −0.83 and −0.76).", "Static permittivity, with the ions free and the cell held: 6.96 in the plane of a and b and 4.48 along c, with a mean of 6.13. Of the 4.26 that the ions add to the mean, 1.94 comes from the vibration at 137 cm⁻¹ (kinetic energy 68% F and 31% K), 0.85 from that at 164 cm⁻¹ (50% K and 49% F) and 0.62 from that at 188 cm⁻¹ (79% F and 19% K). The polar vibrations' mean frequency, weighted by what each adds and taken over inverse squares, is 167 cm⁻¹.", "Optical vibrations at Γ, without the longitudinal shift, in cm⁻¹: 100 (×2), 120, 137* (×2), 149, 155 (×2), 156, 164*, 188* (×2), 210, 639, 648, 1213* (×2), 1237*, 1288, 1365* (×2). Those marked * are infrared-active. The lowest one's kinetic energy is 53% K and 47% F, and the highest one's 98% H. With the field that a long polar wave brings, the highest frequency in any direction is 1697 cm⁻¹."]}, "run_times": {"this_calculation": ["Our DFT code, r²SCAN DFPT Γ-point phonons, permittivity and Born charges with their ground state (8 atoms, 5×5×5 k-mesh): 37 s on 16 vCPUs (AMD EPYC)."]}}